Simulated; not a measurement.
{"formula": "Ca2Ni2O5", "space_group": "Pbam", "property": "magnetic ground state among collinear orders", "method": {"name": "r²SCAN+U (U = 2.4 eV on Ni)", "program": "dft", "known_error": "On oxides and halides with a U in our tests, it told rightly whether a magnet has a net moment or is an antiferromagnet in 158 of 184, missed measured ordered moments by 0.3 μB on average, and gave an order to 10 of 11 that really have none. Its competing phases and elements may have used any of our builds. Put on one zero, their energies agreed within 0.13 meV per atom in nine of ten, but about one magnetic run in fifty ended in another state."}, "notes": ["The moments are spins alone, and a site's is that within a sphere whose radius is about 0.4 of its atom's shortest bond.", "A label such as O1 counts that element's sites, in the structure's order.", "The polarisation is averaged over about 0.1 eV."], "caution": "Some of these results are doubtful; see the notes after them.", "values": {"magnetic_order": "ferromagnetic", "kind_of_order_is_decided_in_this_method": true, "net_moment_μB_per_formula_unit": 2.0, "magnetisation_T": 0.23, "site_moments_μB": {"Ni": 1.11, "O1": -0.1, "O2": -0.12, "O3": -0.03}, "spin_polarisation_at_fermi_level_percent": 96, "whole_band_gap_of_the_insulating_spin_eV": 1.5, "list_of_orders": [{"order": "parallel spins", "energy_meV_per_magnetic_atom": 0}, {"order": "spins opposed in all of the Ni–Ni pairs at 3.53 Å, none at 3.64 Å, none at 3.76 Å and all at 3.82 Å", "energy_meV_per_magnetic_atom": 18.0}, {"order": "spins opposed in all of the Ni–Ni pairs at 3.53 Å, half at 3.64 Å, none at 3.76 Å and none at 3.82 Å", "energy_meV_per_magnetic_atom": 44}, {"order": "spins opposed in none of the Ni–Ni pairs at 3.53 Å, none at 3.64 Å, all at 3.76 Å and none at 3.82 Å", "energy_meV_per_magnetic_atom": 51}, {"order": "spins opposed in all of the Ni–Ni pairs at 3.53 Å, all at 3.64 Å, all at 3.76 Å and all at 3.82 Å (0.9 μB on Ni)", "energy_meV_per_magnetic_atom": 144}]}, "structure": {"cell": {"a": 5.311, "b": 10.048, "c": 3.756}, "sites": [["Ca", "4g", 0.1936, 0.1308, 0], ["Ni", "4h", 0.2313, 0.3737, 0.5], ["O", "2b", 0, 0, 0.5], ["O", "4g", 0.2123, 0.3955, 0], ["O", "4h", 0.0777, 0.711, 0.5]], "relaxed_in": "r²SCAN+U (U = 2.4 eV on Ni)", "starting_structure": "a calculated one from the Materials Project"}, "ground_state": {"method": "r²SCAN+U", "program": "dft", "energy_above_hull_meV_per_atom": 98}, "notes_on_the_results": {"notes": ["By their coarse meshes of k-points, the list's energies can be several meV off.", "The pairs that O bridges at over 140° are Ni–O–Ni at 3.64 to 3.82 Å (149 to 180°).", "This is the lowest state found from 19 collinear starts. The list's distances and energies, per Ni, are from rougher runs with fewer k-points, on the structure relaxed from parallel spins. With the two compared states relaxed and with the full k-points, the best other state of short period (spins opposed in none of the pairs at 3.53 Å, none at 3.64 Å, all at 3.76 Å and none at 3.82 Å) lies 33 meV per Ni higher. An order that turns over less often, as with two layers up and two down, or unevenly, as with one spin in four, lies closer to parallel spins, at +14.8 meV per Ni with the full k-points, but isn't counted as the best other state. The list leaves out further states, from +63 up.", "The best other state, which lay at +51 meV per Ni in the rougher runs, has relaxed into a structure that differs from the ground state's by a strain of up to 2.2% and shifts of up to 0.10 Å. A start with parallel spins that is relaxed from there reaches no clearly lower form.", "The electrons with a U may settle in several states, and this is the lowest that a search found in this cell.", "It is a half-metal, with its gap in the minority spin.", "The crystal comes out as a metal with its U, which suits insulators: a U favours moments, and an order of charges or orbitals that would open a gap can be missed."]}}